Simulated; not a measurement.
{"formula": "CoNi2", "space_group": "Immm", "property": "magnetocrystalline anisotropy and orbital moments", "method": {"name": "r²SCAN with spin–orbit coupling, in the projected form, by second variation, summed by tetrahedra", "program": "dft", "known_error": "On 20 ferromagnetic metals in our tests, given their measured structures and orders, it had the measured easy direction for 16 and the anisotropy constant within a factor of two for 10, but another order can reverse its sign. r²SCAN has no unique form for spins that can tilt. On 60 random magnets with small cells, in the DFT code but with smearing, older PAW data and coarser k-meshes, the spin–orbit part in its multicollinear form, which we trust less, differed from the projected form's by a median of 21%, and had the other sign for 6. In the projected form, second variation came within 10% of self-consistent runs for 56 of the 58 of those that had both."}, "notes": ["The anisotropy field is 2K/M, the magnetic hardness is √(K/μ₀M²), and the bound on the energy product is for a coercivity as large as that field.", "The anisotropy is for 0 K, and includes the dipolar energy. We haven't tested the orbital moments against measurements.", "The remaining notes are on the crystal's structure and ground state.", "r²SCAN puts the magnetic metals Cr, Fe and Co too low in energy beside many of their compounds, so one that has been made can seem unstable, most of all where that element is among its competing phases.", "r²SCAN can give a metal moments that are too large, or that the real one lacks, and can choose the wrong order."], "values": {"anisotropy_constant_MJ_per_m3": 0.91, "anisotropy_energy_meV_per_magnetic_atom": 0.06, "easy_axis": "b", "hard_axis": "a", "direction_is_clear_of_the_k_point_error": true, "anisotropy_field_T": 1.9, "magnetic_hardness_parameter": 0.9, "bound_on_the_energy_product_kJ_per_m3": 279, "spin_magnetisation_T": 1.18, "orbital_moments_μB": {"spins along b": {"Co": 0.084, "Ni": 0.047}, "spins along c": {"Co": 0.081, "Ni": 0.041}}}, "structure": {"cell": {"a": 2.444, "b": 3.525, "c": 7.354}, "sites": [["Co", "2a", 0, 0, 0], ["Ni", "4i", 0, 0, 0.334]], "relaxed_in": "r²SCAN", "starting_structure": "a calculated one from the Alexandria database"}, "ground_state": {"method": "r²SCAN", "program": "dft", "energy_above_hull_meV_per_atom": 6, "magnetic_order": "ferromagnetic"}, "notes_on_the_results": {"notes": ["Spin–orbit coupling is added to the collinear state by second variation. In r²SCAN the spin moments within atomic spheres are Co 2.02, Ni 0.73 μB. The magnetic atoms are taken to be those of Co and Ni.", "The easiest direction is b. Spins along c cost 0.060 meV per magnetic atom more, and along a, the hardest, 0.098. The barrier between the first two is K = 0.91 MJ/m³, to within about 0.03 from the k-points and how they are summed.", "In meV per magnetic atom, the energy along c less that along b is made of +0.057 from spin–orbit coupling in second variation with smearing, +0.002 from removing the smearing and +0.001 from the dipolar fields between the atoms (without a sample's shape). Half the change in each element's spin–orbit energy is Co −0.025, Ni +0.081. That splits what two elements cause together equally between them, and would add up to the first part if second order were exact.", "Orbital moments are means over a site's atoms, projected on orthogonalised (Löwdin) atomic orbitals, in second variation, and positive where parallel to the atom's spin.", "The dipolar part is summed over the spin density of the run without spin–orbit coupling. It leaves out each atom's field on itself, taking an atom to be all the points that lie nearest to it.", "In its projected form, r²SCAN sees the spin density only along the direction that is being tested, so a tilt of the spins away from that direction has no exchange field.", "The finest k-mesh has 30,375 points. The directions' energies are summed on it by tetrahedra, which have no smearing but converge more slowly with the k-mesh. The density, the spin and orbital moments and the elements' shares have a Gaussian smearing of 0.1 eV. The PAW data and the cutoff, of 561 eV, are the defaults of the DFT code."]}, "run_times": {"this_property": ["r²SCAN single point (3 atoms, 1,125 k-points, spin-polarised): 30 s on 4 vCPUs (Intel Xeon).", "NumPy and SciPy, dipolar sum over the spin density: 2 s on 4 vCPUs (Intel Xeon).", "r²SCAN single point with force-theorem magnetic anisotropy, continued from the converged state, 2 runs (3 atoms, 1,125 k-points, spin-polarised): 8.0 min (9,000-point k-mesh for the non-self-consistent bands) and 19 min (30,375-point k-mesh for the non-self-consistent bands) on 4 vCPUs (Intel Xeon).", "Together these used 1.8 vCPU-hours."]}}